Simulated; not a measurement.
{"formula": "CsPb2CrBr8", "space_group": "P-1", "property": "band gap", "method": {"name": "HSE06, without phonons or spin–orbit coupling, but for the values that name the coupling", "program": "dft", "known_error": "In our tests on 44 magnetic insulators of 3d metals, HSE06 missed the measured gap, mostly an edge of absorption, by 0.7 eV on average, and was usually too wide."}, "notes": ["Whether the gap is direct is judged in the zone of the magnetic cell, which is twice as large as the crystal's primitive cell and folds its bands.", "Excitations within a partly filled d shell can absorb light far below this gap.", "That is with the moments along c, and is only an estimate, since a magnet's band edges may be other states in the two methods.", "The remaining notes are on the crystal's structure and ground state.", "r²SCAN+U+rVV10 can choose the wrong magnetic order, or give one to a crystal that really has none."], "structure": {"cell": {"a": 7.05, "b": 7.022, "c": 8.413, "alpha": 71.96, "beta": 91.63, "gamma": 91.91}, "sites": [["Cs", "1a", 0, 0, 0], ["Pb", "2i", 0.4589, 0.4838, 0.2641], ["Cr", "1g", 0, 0.5, 0.5], ["Br", "2i", 0.0306, 0.4443, 0.2186], ["Br", "2i", 0.2524, 0.7734, 0.4222], ["Br", "2i", 0.2458, 0.2401, 0.6167], ["Br", "2i", 0.4811, 0.7849, 0.9377]], "relaxed_in": "r²SCAN+U+rVV10 (U = 1 eV on Cr)", "starting_structure": "a calculated one from the Alexandria database"}, "values": {"band_gap_eV": 2.97, "gap_type": "indirect", "least_direct_gap_eV": 3.0, "band_gap_with_spin_orbit_eV": 2.93, "sizes_of_the_largest_moments_within_atomic_spheres_μB": {"Cr": 2.92}}, "ground_state": {"method": "r²SCAN+U+rVV10", "program": "dft", "energy_above_hull_meV_per_atom": 22, "band_gap_eV": 2.18, "band_gap_with_spin_orbit_eV": 2.14, "magnetic_order": "antiferromagnetic"}, "notes_on_the_results": {"notes": ["The gap with spin–orbit coupling is HSE06's, less the 0.04 eV that the coupling takes from the gap in r²SCAN+U+rVV10 on this structure."]}, "run_times": {"this_property": ["HSE06 single point with band energies (24 atoms, 12 k-points, bands at 9 k-points, spin-polarised): 61 s on 32 vCPUs (Intel Xeon)."]}}